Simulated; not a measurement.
{"material": "amorphous LuPO₄ on 4H-SiC", "family": "amorphous insulators on GaN and silicon carbide", "design": {"channel": "4H-SiC", "host": "Lu", "guest": "P", "share": 0.5, "nitrogen": 0}, "what": "band alignment of amorphous LuPO₄ on 4H-SiC(0001)", "method": "The line-up is the mean of 10 stacks in r²SCAN, and the insulator's edges are the median of 6 vibrating cells in dielectric-dependent PBE0. All were quenched with the learned potential PET-MAD. The channel's edges are HSE06's, with spin–orbit coupling. The code is our DFT code, but for the channel's lattice and spin–orbit shift and the permittivity, which are VASP's. The interfaces are abrupt, with no interlayer. A stack has a gap if r²SCAN gives it over 0.3 eV at its one k-point. The others are averaged in, and the barriers are unsound if they are the majority. The optical permittivity is from r²SCAN in VASP.", "check_against_measurements": {"summary": "Barriers for holes were compared with 18 photoemission values from three groups, mostly of simple oxides on GaN. A change of insulator within one group's values was 0.63 eV off, against 1.03 eV for predicting no change, but among the metal oxides alone it was hardly better than predicting no change. Barriers for electrons failed the same check (1.6 eV off, no better than no change), and oxynitrides, the interface's own dipole and the other properties are unchecked.", "properties": {"barrier for holes": {"bar": "missed, with an error in a change of 0.63 eV, where 0.5 was allowed and predicting no change gives 1.03", "least_change_taken_as_resolved": "0.65 eV"}}, "failed": {"barrier for electrons": "an error in a change of 1.63 eV, against a bar of 0.50 and 1.60 for predicting no change"}}, "known_limit": "Against 12 measured cases on GaN and SiC, ten of this method's conduction edges were within about 0.8 eV, as often high as low. MgO's was about 3 eV too low, and that of an oxide of Al and Ti 1.5 eV too high. So a change in the barrier for electrons between insulators was no better than predicting none.", "caveats": ["By our own rule, a cell is partly crystallised if its cations' strongest Bragg peak is over half a perfect crystal's. Glassy ones have 0.15 to 0.4 of it, and some lie between.", "The hybrid's gaps of these glasses can miss those of real films by about 2 eV either way. Silica's is 9.9 eV against a measured 8.9 (Afanas'ev and Stesmans, 2000), and MgO's barriers on GaN are 2.3 eV for holes and 0.1 for electrons, against a measured 1.2 and 2.8 (Supardan and colleagues, 2019)."], "percent_of_stacks_with_a_gap": 80.0, "channel_gap_ev": 3.137, "values": {"electron_barrier_ev": 2.913, "hole_barrier_ev": 2.061, "insulator_gap_ev": 8.112, "density_g_cm3": 5.239, "optical_permittivity": 2.665}, "standard_errors_of_sampling": {"electron_barrier_ev": 0.216, "hole_barrier_ev": 0.211, "insulator_gap_ev": 0.07, "density_g_cm3": 0.045, "optical_permittivity": 0.025}, "partly_crystallised_but_counted_with_the_rest": {"stacks": "0 of 10", "cells_of_the_glass": "0 of 6"}, "definitions": "The barrier for holes is the channel's valence edge less the insulator's, and that for electrons is the insulator's conduction edge less the channel's. By our own rule, the glass's valence edge passes over one filled level for every 20 anions, which in oxides usually puts it 0.2 to 0.7 eV under the highest, and with nitrogen can put it further. Its conduction edge passes over up to as many empty levels that are spread over fewer than ten atoms.", "run_times": ["r²SCAN and HSE06 on the channel's crystal in our DFT code (8 atoms): 8 s on 16 vCPUs (Intel Xeon).", "melt, quench and vibrations of the glass with PET-MAD, 6 runs (108 atoms): 1,271 to 2,222 s each on 4 vCPUs (AMD EPYC, Intel Xeon).", "r²SCAN relaxation of the glass in our DFT code, 6 runs (108 atoms): 441 to 1,152 s each on 16 vCPUs (AMD EPYC, Intel Xeon).", "levels of the glass in our DFT code, once with HSE06 and twice with dielectric-dependent PBE0, 6 runs (108 atoms): 359 to 1,493 s each on 16 vCPUs (AMD EPYC, Intel Xeon).", "melt and quench of the insulator on the channel with PET-MAD, 10 runs (276 atoms): 870 to 1,468 s each on 16 vCPUs (AMD EPYC, Intel Xeon).", "r²SCAN relaxation of the stack in our DFT code, 10 runs (372 atoms): 247 to 633 s each on 16 vCPUs (AMD EPYC, Intel Xeon)."]}